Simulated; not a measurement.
{"series": "Wet etching by H₂SO₄, with 3 further water molecules: M(OH)₂(H₂O)–OM(OH)₂(H₂O)", "what_changes": "the element M", "about": "These values are gathered from the members' own records, and the series may have further members that aren't given here. A pair of members is compared in the methods that have both. The methods disagree on it if two put it in opposite orders, each by more than any stated margin, and it's otherwise too close to tell if one is within that margin. Signs are counted likewise. A percentage is null where the mean size is within the margin. Agreement between methods doesn't show that they're right.", "quantities": [{"quantity": "the free-energy barrier at 25 °C, in kJ/mol, as the largest rise from the separate reactants, their complex or an intermediate", "methods_and_checks": ["Each cluster is a free molecule, whose name gives the bond that breaks after a dash, or as atoms 1 and 2 of its SMILES, and one step's rate isn't a film's etch rate. The functionals' values are def2-TZVPD single points by PySCF 2.15.1, in SMD water unless another continuum is named, on B3LYP-D4's structures, which a learned potential proposed, and with B3LYP-D4's vibrations. Any CCSD(T) is Psi4 1.11's DLPNO, with MP2's correction to the basis limit and ωB97M-V's solvation. The separate reactants are the cluster alone, and the etchant with its waters, each at 1 mol/L but for water, which is pure. Every method's barrier is along the path whose top is the lowest found by ωB97M-V, though it may start from a minimum beside that path, and every method's highest free energy is on that same path, which needn't be the lowest by the other methods. These calculations missed their check against measurements. ωB97M-V's barriers are 13 kJ/mol (17%) off on average for molecules in water, and order 49 of 53 clearly different pairs rightly, but its differences are about as far off as the measured ones are large. Against films' etch rates it's 27 kJ/mol (30%) off for Si, Ge and their compounds, and 44 (54%) too low for metals' oxides. It orders only 24 of 35 clear pairs of films rightly, and wrongly makes nitride faster than silica in dilute HF, and Ge slower than Si in H₂O₂.", "A metal starts with at most four neighbours here, fewer than it has in many solids, and so may react far more easily than its film. Its levels include its uptake of water, which is taken to be fast, so they aren't like for like with a nonmetal's. It can take up only the case's own few waters, which it shares with any second metal, so it may still have too few.", "The etchant's parts start together, and the cost of bringing them together from a dilute bath is left out."], "members": [{"member": "Al(OH)₂(H₂O)–OAl(OH)₂(H₂O)", "note": "Binding first. Its zero leaves out the coming together of HSO₄⁻ and H₃O⁺ from a dilute bath, whose free energy is +21 kJ/mol by ωB97M-V at 1 mol/L, from three waters round each. The cluster's form has OH(Al) and OH(Al)(Al) in place of the named form's O(Al)(Al) and OH₂(Al), since none was found that is clearly lower by ωB97M-V.", "ωB97M-V": 69.1, "PBE0-D3(BJ)": 61.6, "r²SCAN-D4": 58.8, "LC-ωPBE-D3(BJ)": 65.6, "ωB97M-V in C-PCM": 75.5}, {"member": "Ga(OH)₂(H₂O)–OGa(OH)₂(H₂O)", "note": "Binding first. Its zero leaves out the coming together of HSO₄⁻ and H₃O⁺ from a dilute bath, whose free energy is +21 kJ/mol by ωB97M-V at 1 mol/L, from three waters round each. The cluster's form has OH(Ga) and OH(Ga)(Ga) in place of the named form's O(Ga)(Ga) and OH₂(Ga), since none was found that is clearly lower by ωB97M-V.", "ωB97M-V": 56.0, "PBE0-D3(BJ)": 48.7, "r²SCAN-D4": 51.7, "LC-ωPBE-D3(BJ)": 52.2, "ωB97M-V in C-PCM": 62.3}, {"member": "In(OH)₂(H₂O)–OIn(OH)₂(H₂O)", "note": "Binding first. Its zero leaves out the coming together of HSO₄⁻ and H₃O⁺ from a dilute bath, whose free energy is +21 kJ/mol by ωB97M-V at 1 mol/L, from three waters round each. The cluster's form has OH(In) and OH(In)(In) in place of the named form's O(In)(In) and OH₂(In), since none was found that is clearly lower by ωB97M-V.", "ωB97M-V": 53.0, "r²SCAN-D4": 52.7, "ωB97M-V in C-PCM": 50.9}]}, {"quantity": "the path's highest free energy above the separate reactants at 25 °C, in kJ/mol", "methods_and_checks": ["Each cluster is a free molecule, whose name gives the bond that breaks after a dash, or as atoms 1 and 2 of its SMILES, and one step's rate isn't a film's etch rate. The functionals' values are def2-TZVPD single points by PySCF 2.15.1, in SMD water unless another continuum is named, on B3LYP-D4's structures, which a learned potential proposed, and with B3LYP-D4's vibrations. Any CCSD(T) is Psi4 1.11's DLPNO, with MP2's correction to the basis limit and ωB97M-V's solvation. The separate reactants are the cluster alone, and the etchant with its waters, each at 1 mol/L but for water, which is pure. Every method's barrier is along the path whose top is the lowest found by ωB97M-V, though it may start from a minimum beside that path, and every method's highest free energy is on that same path, which needn't be the lowest by the other methods. These calculations missed their check against measurements. ωB97M-V's barriers are 13 kJ/mol (17%) off on average for molecules in water, and order 49 of 53 clearly different pairs rightly, but its differences are about as far off as the measured ones are large. Against films' etch rates it's 27 kJ/mol (30%) off for Si, Ge and their compounds, and 44 (54%) too low for metals' oxides. It orders only 24 of 35 clear pairs of films rightly, and wrongly makes nitride faster than silica in dilute HF, and Ge slower than Si in H₂O₂.", "A metal starts with at most four neighbours here, fewer than it has in many solids, and so may react far more easily than its film. Its levels include its uptake of water, which is taken to be fast, so they aren't like for like with a nonmetal's. It can take up only the case's own few waters, which it shares with any second metal, so it may still have too few.", "The etchant's parts start together, and the cost of bringing them together from a dilute bath is left out."], "members": [{"member": "Al(OH)₂(H₂O)–OAl(OH)₂(H₂O)", "ωB97M-V": -33.9, "PBE0-D3(BJ)": -31.9, "r²SCAN-D4": -43.5, "LC-ωPBE-D3(BJ)": -34.9, "ωB97M-V in C-PCM": -46.5}, {"member": "Ga(OH)₂(H₂O)–OGa(OH)₂(H₂O)", "ωB97M-V": -24.5, "PBE0-D3(BJ)": -10.2, "r²SCAN-D4": -29.2, "LC-ωPBE-D3(BJ)": -12.2, "ωB97M-V in C-PCM": -40.7}, {"member": "In(OH)₂(H₂O)–OIn(OH)₂(H₂O)", "ωB97M-V": -107.1, "r²SCAN-D4": -106.4, "LC-ωPBE-D3(BJ)": -94.6, "ωB97M-V in C-PCM": -136.1}]}, {"quantity": "the free energy of the whole reaction with the neutral reagent, between separate molecules with no explicit water at 25 °C, in kJ/mol", "methods_and_checks": ["Each cluster is a free molecule, whose name gives the bond that breaks after a dash, or as atoms 1 and 2 of its SMILES, and one step's rate isn't a film's etch rate. The functionals' values are def2-TZVPD single points by PySCF 2.15.1, in SMD water unless another continuum is named, on B3LYP-D4's structures, which a learned potential proposed, and with B3LYP-D4's vibrations. Any CCSD(T) is Psi4 1.11's DLPNO, with MP2's correction to the basis limit and ωB97M-V's solvation. The separate reactants are the cluster alone, and the etchant with its waters, each at 1 mol/L but for water, which is pure.", "Against eight measured equilibria, ωB97M-V's net reactions are 28 kJ/mol (109%) too favourable for the four in which HF replaces a borate's OH, and 6 (47%) off on average for the rest."], "members": [{"member": "Al(OH)₂(H₂O)–OAl(OH)₂(H₂O)", "note": "The form of [OH][Al]([OH])(<-[OH2])[O][Al]([OH])([OH])<-[OH2] that is used has OH(Al) and OH(Al)(Al) in place of the named form's O(Al)(Al) and OH₂(Al), since none was found that is clearly lower by ωB97M-V. The form of O=S(=O)(O)[O][Al]([OH])([OH])<-[OH2] that is used has O(S) and OH₂(Al) in place of the named form's OH(Al) and OH(S), since none was found that is clearly lower by ωB97M-V.", "ωB97M-V": -18.9, "PBE0-D3(BJ)": -14.7, "r²SCAN-D4": -11.4, "LC-ωPBE-D3(BJ)": -19.3, "CCSD(T)": -20.8, "ωB97M-V in C-PCM": 12.4}, {"member": "Ga(OH)₂(H₂O)–OGa(OH)₂(H₂O)", "note": "The form of [OH][Ga]([OH])(<-[OH2])[O][Ga]([OH])([OH])<-[OH2] that is used has OH(Ga) and OH(Ga)(Ga) in place of the named form's O(Ga)(Ga) and OH₂(Ga), since none was found that is clearly lower by ωB97M-V. The form of O=S(=O)(O)[O][Ga]([OH])([OH])<-[OH2] that is used has O(S) and OH₂(Ga) in place of the named form's OH(Ga) and OH(S), since none was found that is clearly lower by ωB97M-V.", "ωB97M-V": -17.7, "PBE0-D3(BJ)": -14.7, "r²SCAN-D4": -10.9, "LC-ωPBE-D3(BJ)": -16.1, "CCSD(T)": -17.2, "ωB97M-V in C-PCM": 6.6}, {"member": "In(OH)₂(H₂O)–OIn(OH)₂(H₂O)", "note": "The form of [OH][In]([OH])(<-[OH2])[O][In]([OH])([OH])<-[OH2] that is used has OH(In) and OH(In)(In) in place of the named form's O(In)(In) and OH₂(In), since none was found that is clearly lower by ωB97M-V. The form of O=S(=O)(O)[O][In]([OH])([OH])<-[OH2] that is used has O(S) and OH₂(In) in place of the named form's OH(In) and OH(S), since none was found that is clearly lower by ωB97M-V.", "ωB97M-V": -54.8, "PBE0-D3(BJ)": -53.3, "r²SCAN-D4": -46.9, "LC-ωPBE-D3(BJ)": -56.5, "CCSD(T)": -53.7, "ωB97M-V in C-PCM": -23.2}], "agreement": {"margin": 4.0, "all methods": {"on_each_member's_sign": {"agree": 1, "disagree": 2}, "on_each_pair's_order": {"agree": 2, "disagree": 0, "too_close_to_tell": 1}}, "PBE0-D3(BJ) against ωB97M-V": {"on_each_member's_sign": {"agree": 3, "disagree": 0}, "on_each_pair's_order": {"agree": 2, "disagree": 0, "too_close_to_tell": 1}, "mean_difference": 2.9, "mean_absolute_difference_as_percent_of_the_mean_size": 9.5, "mean_absolute_difference_in_changes_between_members_as_percent_of_their_mean_size": 7.3}, "r²SCAN-D4 against ωB97M-V": {"on_each_member's_sign": {"agree": 3, "disagree": 0}, "on_each_pair's_order": {"agree": 2, "disagree": 0, "too_close_to_tell": 1}, "mean_difference": 7.4, "mean_absolute_difference_as_percent_of_the_mean_size": 24.3, "mean_absolute_difference_in_changes_between_members_as_percent_of_their_mean_size": 3.0}, "LC-ωPBE-D3(BJ) against ωB97M-V": {"on_each_member's_sign": {"agree": 3, "disagree": 0}, "on_each_pair's_order": {"agree": 2, "disagree": 0, "too_close_to_tell": 1}, "mean_difference": -0.167, "mean_absolute_difference_as_percent_of_the_mean_size": 4.0, "mean_absolute_difference_in_changes_between_members_as_percent_of_their_mean_size": 8.9}, "CCSD(T) against ωB97M-V": {"on_each_member's_sign": {"agree": 3, "disagree": 0}, "on_each_pair's_order": {"agree": 2, "disagree": 0, "too_close_to_tell": 1}, "mean_difference": -0.1, "mean_absolute_difference_as_percent_of_the_mean_size": 3.8, "mean_absolute_difference_in_changes_between_members_as_percent_of_their_mean_size": 8.1}, "ωB97M-V in C-PCM against ωB97M-V": {"on_each_member's_sign": {"agree": 1, "disagree": 2}, "on_each_pair's_order": {"agree": 2, "disagree": 0, "too_close_to_tell": 1}, "mean_difference": 29.1, "mean_absolute_difference_as_percent_of_the_mean_size": 95.4, "mean_absolute_difference_in_changes_between_members_as_percent_of_their_mean_size": 19.7}}}]}